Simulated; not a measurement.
{"material": "amorphous In₅₇Hf₂₄Zn₁₂Ga₇ oxide", "nominal_atomic_percent": {"Ga": 2.73, "Hf": 9.38, "In": 22.27, "O": 60.94, "Zn": 4.69}, "how_its_cells_were_made": "The learned potential PET-MAD-S 1.6 cooled 6 melts of about 101 atoms (starting temperature 3900 to 4400 K) at 85 to 97 K/ps, with its pressure corrected to DFT's, to 45% of their starting temperature, and then to 300 K in a few ps. VASP, in r²SCAN+rVV10 without spin, then relaxed each glass's atoms and volume at 0 K. Springs kept the hot anions from pairing. So fast a quench leaves more disorder than a real glass has, and the composition may really crystallise or unmix.", "cell": "Number 2 of 6. One cell's values scatter about the glass's.", "atoms_in_the_cell": {"Ga": 2, "Hf": 10, "In": 22, "O": 61, "Zn": 5}, "structure": {"method": "A learned potential's quench, last relaxed in r²SCAN+rVV10 by our DFT code.", "cubic_cell_side_angstrom": 10.828, "positions_angstrom": {"Ga": [[1.4, 1.29, 1.63], [7.64, 1.85, 8.82]], "Hf": [[1.22, 2.59, 9.58], [1.58, 4.6, 1.41], [9.64, 7.19, 6.23], [1.35, 6.83, 10.21], [1.57, 4.99, 7.09], [2.29, 8.64, 5.06], [6.69, 6.31, 8.3], [3.42, 1.02, 4.57], [7.16, 6.67, 3.34], [9.5, 4.55, 9.47]], "In": [[4.94, 1.52, 10.21], [5.38, 8.54, 10.48], [6.87, 4.03, 0.63], [4.59, 9.93, 2.36], [1.99, 3.94, 4.3], [7.74, 1.08, 5.13], [4.05, 6.42, 2.38], [2.05, 10.16, 10.19], [1.13, 8.64, 1.93], [5.5, 3.41, 3.49], [4.77, 3.0, 6.93], [8.55, 9.26, 2.73], [9.21, 8.54, 10.02], [5.74, 8.81, 5.25], [0.04, 10.04, 7.23], [7.05, 9.64, 7.96], [10.82, 0.56, 4.03], [3.52, 8.12, 8.23], [10.38, 2.41, 6.72], [7.86, 4.23, 6.03], [9.23, 3.49, 2.94], [9.37, 0.99, 0.3]], "O": [[8.24, 7.33, 1.78], [2.71, 5.56, 5.55], [3.81, 8.0, 6.21], [4.94, 3.5, 0.0], [5.77, 4.97, 6.93], [3.0, 3.81, 8.34], [4.85, 6.56, 9.13], [1.84, 1.74, 3.44], [7.23, 8.0, 9.56], [0.49, 8.36, 5.9], [8.73, 9.91, 0.69], [8.43, 0.18, 8.76], [2.98, 8.31, 10.3], [2.5, 7.79, 3.28], [0.69, 6.59, 1.45], [4.88, 8.05, 1.51], [9.44, 8.62, 7.84], [0.82, 4.71, 10.33], [10.03, 2.66, 10.05], [7.99, 5.01, 4.08], [0.36, 4.29, 2.98], [6.55, 8.9, 3.32], [0.71, 1.19, 8.02], [6.7, 10.46, 6.1], [7.43, 1.97, 10.7], [1.89, 6.61, 8.3], [9.99, 6.54, 9.93], [2.42, 10.41, 1.62], [3.18, 4.59, 2.69], [3.95, 3.12, 4.84], [5.03, 9.62, 8.75], [0.64, 0.76, 10.74], [9.8, 0.42, 5.86], [7.19, 2.82, 2.41], [1.39, 3.09, 6.03], [8.55, 3.07, 7.76], [3.94, 1.12, 6.47], [2.98, 1.17, 9.56], [5.54, 10.75, 0.65], [6.47, 2.75, 5.42], [10.82, 5.66, 6.04], [5.94, 5.25, 2.22], [8.55, 7.61, 4.63], [2.01, 2.77, 0.71], [4.02, 9.84, 4.37], [10.6, 9.5, 3.16], [10.35, 1.6, 2.19], [5.31, 6.77, 4.26], [0.16, 3.93, 8.15], [4.91, 1.2, 3.13], [7.46, 4.94, 9.63], [5.86, 1.93, 8.38], [8.53, 5.8, 7.37], [2.94, 5.85, 0.39], [8.12, 0.42, 3.23], [9.01, 4.44, 0.95], [1.97, 9.65, 8.05], [1.74, 10.61, 5.16], [9.22, 2.76, 4.96], [6.58, 7.79, 6.9], [0.46, 8.71, 10.66]], "Zn": [[4.52, 6.02, 5.84], [6.75, 0.97, 1.92], [9.64, 6.22, 1.21], [2.63, 0.65, 7.65], [3.98, 4.84, 9.8]]}}, "density": {"method": "The volume that VASP's r²SCAN+rVV10 gave after the learned potential's quench.", "known_error": "It was 4% from the measured density (root mean square) in 45 oxide glasses and dense films.", "g_per_cm3": 7.53}, "thermal_conductivity": {"method": "Calculated by the harmonic theory of Allen and Feldman, in r²SCAN+rVV10 without spin, by our plane-wave PAW DFT code. That relaxed the cell's atoms again at its volume, to 0.003 eV/Å, and found its force constants by perturbation theory, at 500 eV and Γ. They were interpolated to 4×4×4 wavevectors, with the long-ranged forces of the Born charges. A mode's diffusivity sums its couplings to the others by the heat flux, and we gave that sum's delta function a Gaussian's standard deviation of 1 meV, which is four spacings of the lower half of the modes. The modes have Bose–Einstein statistics, and the structure is frozen at every temperature. Anharmonicity, the long free paths of sound waves, any electrons' heat and a film's interfaces are left out.", "known_error": "It usually reads low, and it failed its check on films. For about 55 bulk oxide glasses at room temperature, it gave a median 0.8 of the measured value, and 0.65 to 1.1 for eight in ten. About a quarter of those were measured as diffusivities, which we multiplied by our own heat capacities. For 19 oxide and nitride films the median was 0.8 too, but that range was 0.5 to 1.6, and it predicted the changes between one laboratory's films no better than assuming none. In–Zn and In–Ga–Zn oxides read 0.45 to 0.75, and no oxide of Hf or Zr could be checked. Other temperatures are nearly unchecked, and the cold values can be much lower still, as Si₃N₄'s was at 100 K.", "at_300_k_w_per_m_k": 0.773, "along_x_y_and_z_at_300_k_w_per_m_k": [0.741, 0.801, 0.777], "by_temperature_w_per_m_k": {"100 K": 0.418, "150 K": 0.556, "200 K": 0.655, "250 K": 0.725, "300 K": 0.773, "400 K": 0.832, "500 K": 0.863, "600 K": 0.882}}, "dielectric_response": {"method": "Perturbation theory in r²SCAN+rVV10 by our DFT code, on a shifted 2×2×2 mesh, with the ions' part from the harmonic modes at Γ. One soft mode can dominate that part in a cell.", "known_error": "These weren't themselves checked against measurements. In 356 oxide cells both constants were a median 2% above those of a method in VASP, whose static constant erred by about 25% against measured oxides. That one was 1.6 to 1.8 times too high for five of nine films with much La or Zr, and only 0.4 to 0.6 of the four highest measured constants, those of Nb₂O₅, SrTa₂O₆, LaLuO₃ and a bismuth borate.", "electronic_dielectric_constant": 4.37, "static_dielectric_constant": 19.0, "mean_born_charges_e": {"Ga": 2.91, "Hf": 4.84, "In": 3.34, "O": -2.27, "Zn": 2.15}}, "run_times": ["r²SCAN+rVV10 relaxation, perturbation theory with a field and Allen–Feldman sums in our DFT code (100 atoms): 732 s on 16 vCPUs (AMD EPYC)."]}